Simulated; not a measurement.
{"formula": "TmMoO4Cl", "space_group": "C2/m", "property": "Seebeck coefficient against doping and temperature", "of": {"carriers": "holes"}, "method": {"name": "Boltzmann equation at a constant relaxation time, on r²SCAN's bands with spin–orbit coupling", "program": "VASP 6.6.1 and BoltzTraP2 26.3.1", "known_error": "In our only tests with gaps over 1 eV in r²SCAN, on three oxides and TiCoSb, whose gaps reach 2.2 eV, it fell short of all 14 measured coefficients, typically by a third."}, "notes": ["The bands are VASP's, with its own PAW files, since our DFT code can't give spin–orbit coupling with the PAW files that we made to hold 4f in the core. So their gap without the coupling can differ from the ground state's.", "BoltzTraP2 interpolated the bands from 497 k-points that symmetry leaves distinct, and misses further points near the edges by about 1 meV.", "Each mass is that of one parabolic band with as many holes and the same conductivity or Seebeck coefficient.", "While one sign of carrier conducts, the coefficient depends on how the relaxation time changes with energy, and not on its length. The second set of values has scattering in proportion to the density of states, which in doped crystals missed measurements by more, nearly always falling short, and sometimes had the wrong sign.", "The highest power factor is sought among the dopings of 10¹⁷ to 10²¹ per cm³ that give the coefficient the carriers' own sign, and leave the Fermi level within 0.5 eV of the gap.", "Doping only moves the Fermi level in the static crystal's bands, which is crude at 10²¹ per cm³. Phonon drag and polarons are left out, and whether the crystal can be so doped or so heated isn't calculated.", "The remaining notes are on the crystal's structure and ground state.", "Tm is calculated as trivalent, with its 4f electrons held in the core, so their moment and levels are left out. Its PAW file is pslibrary's, regenerated with an added f projector that was set by agreement with VASP.", "Tm's empty 4f level may really lie below the conduction band, and narrow the gap.", "The gap in r²SCAN is usually too narrow, unless a real 4f level lies inside it."], "caution": "Some of these results are doubtful; see the notes after them.", "values": {"net_doping_per_cm3": [1e+18, 1e+19, 1e+20, 1e+21], "seebeck_coefficient_microvolt_per_K": {"300 K": [719, 520, 321, 111], "600 K": [750, 551, 352, 144], "900 K": [765, 567, 368, 161]}, "seebeck_coefficient_with_scattering_by_density_of_states_microvolt_per_K": {"300 K": [756, 558, 358, 148], "600 K": [785, 586, 386, 175], "900 K": [789, 591, 391, 179]}, "seebeck_coefficient_by_axis_microvolt_per_K": {"best conducting": {"300 K": [719, 521, 321, 111], "600 K": [750, 551, 352, 144], "900 K": [764, 566, 367, 160]}, "second": {"300 K": [649, 450, 250, 37], "600 K": [721, 524, 327, 167], "900 K": [899, 702, 508, 360]}, "third": {"300 K": [654, 456, 256, 52], "600 K": [731, 535, 339, 176], "900 K": [913, 719, 525, 373]}}, "conductivity_over_relaxation_time_1e18_per_ohm_m_s": {"300 K": [0.017, 0.17, 1.7, 17], "600 K": [0.017, 0.17, 1.6, 16], "900 K": [0.016, 0.16, 1.6, 15]}, "conductivity_over_relaxation_time_by_axis_1e18_per_ohm_m_s": {"best conducting": {"300 K": [0.051, 0.51, 5.1, 50], "600 K": [0.049, 0.49, 4.9, 48], "900 K": [0.047, 0.47, 4.7, 45]}, "second": {"300 K": [0.0002, 0.002, 0.019, 0.1], "600 K": [0.00012, 0.0012, 0.011, 0.085], "900 K": [0.00014, 0.0014, 0.014, 0.15]}, "third": {"300 K": [0.00015, 0.0015, 0.014, 0.084], "600 K": [9.6e-05, 0.00096, 0.0094, 0.076], "900 K": [0.00012, 0.0012, 0.012, 0.14]}}, "fermi_level_below_the_valence_band_top_eV": {"300 K": [-0.17, -0.11, -0.05, 0.03], "600 K": [-0.37, -0.25, -0.12, 0.02], "900 K": [-0.57, -0.39, -0.21, 0.0]}, "conductivity_mass_in_electron_masses": {"300 K": [1.6, 1.6, 1.6, 1.7], "600 K": [1.7, 1.7, 1.7, 1.7], "900 K": [1.8, 1.8, 1.8, 1.9]}, "seebeck_mass_in_electron_masses": {"300 K": [5.7, 5.7, 5.6, 4.1], "600 K": [3.6, 3.6, 3.6, 2.9], "900 K": [2.7, 2.7, 2.7, 2.3]}, "highest_power_factor_over_relaxation_time_1e10_W_per_m_K2_s": {"300 K": 27, "600 K": 36, "900 K": 41}, "doping_at_that_power_factor_per_cm3": {"300 K": 5e+20, "600 K": 6e+20, "900 K": 7e+20}, "seebeck_coefficient_at_that_power_factor_microvolt_per_K": {"300 K": 184, "600 K": 187, "900 K": 190}, "gap_of_these_bands_eV": 2.88}, "structure": {"cell": {"a": 10.124, "b": 7.128, "c": 6.766, "beta": 107.53}, "sites": [["Tm", "4i", 0.2229, 0, 0.1105], ["Mo", "4i", 0.3626, 0, 0.7314], ["O", "4i", 0.2958, 0, 0.4626], ["O", "4i", 0.456, 0, 0.1973], ["O", "8j", 0.2013, 0.3081, 0.1541], ["Cl", "4i", 0.0091, 0, 0.7648]], "relaxed_in": "r²SCAN", "starting_structure": "a calculated one from the Materials Project"}, "ground_state": {"method": "r²SCAN", "program": "our DFT code", "energy_above_hull_meV_per_atom": 0, "magnetic_order_without_4f_moments": "none"}, "notes_on_the_results": {"notes": ["The bands have a gap of 2.88 eV, against a gap of 2.89 eV without spin–orbit coupling. The 4f electrons of Tm are held in the core. That leaves out their moments, which would scatter the carriers, and their levels, which may lie in the gap and trap them.", "Within 0.3 eV of their top, the valence bands have maxima at the zone-boundary point k = (0.5, 0.5, 0) (one valley). Here k is in the reciprocal axes of the conventional cell. Valleys with a barrier of under 15 meV between them count as one.", "The values without an axis are for grains of all orientations side by side. In so low a symmetry the axes are the conductivity's principal ones, which are found anew at each doping and temperature. It can conduct under 5% as well along the second and along the third as it does at best, so the coefficient there is of little use."]}, "run_times": {"this_property": ["VASP, r²SCAN single point (14 atoms, 24 k-points, light settings): 1.8 min on 4 vCPUs (AMD EPYC).", "VASP, r²SCAN single point (14 atoms, 105 k-points): 97 s on 16 vCPUs (Intel Xeon).", "VASP, r²SCAN single point with band energies (14 atoms, 48 k-points, bands at 193 k-points): 8.5 min on 16 vCPUs (AMD EPYC).", "VASP, r²SCAN+SOC single point with band energies, 3 runs (14 atoms, 48 k-points): from 21 min (bands at 55 k-points) to 60 min (bands at 260 k-points) on 16 vCPUs, summing to 2.3 h.", "BoltzTraP2, band interpolation and Boltzmann transport (14 atoms, 10 bands, 497 irreducible k-points): 5 s on 4 vCPUs (AMD EPYC).", "BoltzTraP2, band interpolation and search for valleys (14 atoms, 10 bands, 497 irreducible k-points): 3 s on 4 vCPUs (AMD EPYC).", "Together these used 40 vCPU-hours."]}}